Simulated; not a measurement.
{"fragment": "(CH3)3CN", "formula": "C4H9N", "face": "Mo₅Si₃(110)", "about": "Part of a network of reactions for the thermal atomic layer deposition of Mo5Si3 on itself. The slab was cut from the crystal at rev-vdW-DF2's lattice (a = 9.661, c = 4.905 Å), and is 6.8 Å thick, with its lowest 39% of atoms held and Si outermost. In rev-vdW-DF2 it had the lowest surface energy of 18 endings of 3 low-index faces that aren't polar, each in its smallest cell, at chemical potentials midway between those of the film's equilibria with its two neighbouring solids. In rev-vdW-DF2's tests of this slab with Cl, CO and an adatom, a finer k-mesh than the energies' moved an energy of adsorption by up to 0.01 eV (0.7%), a wider cell (where the site was the same) by 0.010 eV (0.5%), and more held layers by 0.11 eV (5.8%), where the percentages are of those energies' mean size.", "method": "Plane-wave PAW DFT. rev-vdW-DF2 made the structures and vibrations, from starts that learned potentials proposed, and r²SCAN+rVV10, optB88-vdW and RPBE are single points on those structures. optB88-vdW is close kin to rev-vdW-DF2, so their agreement shows little, and RPBE has no dispersion, so it binds large fragments too weakly. A star marks what is adsorbed. Each fragment is alone in its cell on a clean face, where a film that grows is crowded and rough. Energies are electronic, with no zero-point energy unless they say so. The slab is Mo30Si24, with its lowest 21 atoms held, in a cell of 1.01 nm² by 25 Å, with a dipole correction. Its k-mesh is 2×2 shifted for structures and 3×3 for energies, which are extrapolated from a Gaussian smearing of 0.2 eV. Each energy had a search for lower electronic states. rev-vdW-DF2's also tested for a magnet, and the other methods have spin only where it found one. Free molecules and solids were relaxed in rev-vdW-DF2 too, in cells and meshes of their own, and each method has one cutoff for them and the slab. Atoms count as bonded within 1.22 times the sum of their covalent radii plus 0.1 Å, and hollows of different stacking aren't told apart. Wavenumbers are with the slab held still, so by the reduced mass the stretch of a bond to one of its atoms is too low, by up to about half where that atom is much the lighter.", "search": "The learned potential PET-MAD relaxed 112 starts, which were made by docking it at random sites. It then tried 96 changes to the lowest. Another learned potential relaxed 144 more starts. DFT relaxed 5 of the proposed structures.", "known_errors": ["Against 9 binding energies of H, O and small molecules on Ru, Rh and Ir, derived from measurements, the mean absolute error was 0.33 eV (29% of the mean size) in rev-vdW-DF2, 0.49 (43%) in r²SCAN+rVV10, 0.33 (29%) in optB88-vdW and 0.29 (25%) in RPBE. In rev-vdW-DF2, all of them were too strong. RPBE's error is mostly that of NH₃ and two alkanes, which it binds too weakly or not at all. In rev-vdW-DF2, 7 differences between them of over 0.2 eV (0.61 on average) were 25% off, and 100% had the right sign. So rev-vdW-DF2 missed our pass mark (0.2 eV and 25%, with differences under 50% off and 85% right in sign). Trends between faces are barely tested. No measured case had a halogen, a precursor or a large ligand, or was on Mo or a compound.", "A random 75 early fragments were searched again, about three times as hard and from another seed. In rev-vdW-DF2 that found a state over 0.1 eV lower (3% of a mean formation energy) in 6 of them, by at most 0.8 eV. The larger ones among them had had about 50 to 65 starts on PET-MAD, where later ones have 112."], "first_starts_that_became_something_else_on_PET-MAD": {"CH3C(CH3)NCH3*": 17}, "formation_energy_eV": {"reaction": "4 CH4(g) + NH3(g) → (CH3)3CN* + 5 H2(g)", "rev-vdW-DF2": 1.43, "r²SCAN+rVV10": 1.79, "optB88-vdW": 1.35, "RPBE": 3.43, "range": "2.08 eV, 104% of their mean size (0.44 eV without RPBE)", "signs": "agree"}, "in_rev-vdW-DF2": {"bonded": "N to 2 Mo and 1 Si", "bonds_to_the_slab_Å": {"N14–Si(s)": [1.85], "N14–Mo(s)": [2.15, 2.15]}, "own_bonds_Å": {"C1–C5": 1.53, "C5–C6": 1.53, "C5–C10": 1.53, "C5–N14": 1.52}, "bader_charge_e": -1.16, "bader_charges_e": {"C1": 0.01, "C5": 0.32, "C6": 0.01, "C10": 0.01, "N14": -1.47}, "work_function_eV": {"clean": 4.92, "with_it": 4.35}, "d_band_centre_of_the_bonded_atoms_when_clean_eV": -0.32, "largest_move_of_a_slab_atom_Å": 0.14, "wavenumbers_cm-1": "55 90 121 225 232 240 260 292 309 371 389 498 534 560 765 866 895 905 927 1003 1007 1142 1196 1208 1335 1339 1368 1413 1418 1419 1436 1440 1449 2922 2925 2930 2990 2994 2996 3002 3005 3012", "poses_and_their_eV_above_it_on_the_structures_mesh": [["N to 2 Mo and 1 Si", 0.0], ["N to 1 Mo and 2 Si", 0.14], ["N to 2 Mo", 0.19], ["N to 2 Mo", 0.2]], "structure_Å": "C1 0.00 0.00 2.38; H2 1.00 0.30 2.03; H3 0.01 -0.01 3.48; H4 -0.19 -1.03 2.03; C5 -1.08 0.96 1.87; C6 -0.80 2.37 2.41; H7 0.21 2.72 2.15; H8 -1.53 3.10 2.02; H9 -0.87 2.37 3.51; C10 -2.44 0.54 2.41; H11 -2.45 0.62 3.51; H12 -2.67 -0.51 2.16; H13 -3.25 1.18 2.02; N14 -1.06 0.95 0.36; Si(s) -2.13 1.94 -0.78; Mo(s) 0.64 1.25 -0.93; Mo(s) -1.23 -0.77 -0.93"}, "run_times": ["a search for a fragment's poses with the learned potential PET-MAD (68 atoms): 463 s on 16 vCPUs (AMD EPYC).", "relaxations with a learned potential, and not DFT (68 atoms): 18 s on one shared H100.", "rev-vdW-DF2 relaxation of a slab, 6 runs (54 to 68 atoms): 20 to 252 s each on 16 vCPUs (AMD EPYC, Intel Xeon).", "rev-vdW-DF2 single point on a slab, with a search for lower electronic states, 3 runs (54 to 68 atoms): 17 to 153 s each on 16 vCPUs (AMD EPYC, Intel Xeon).", "r²SCAN+rVV10 single point on a slab, with a search for lower electronic states, 2 runs (54 to 68 atoms): 51 to 125 s each on 16 vCPUs (AMD EPYC).", "optB88-vdW single point on a slab, with a search for lower electronic states, 2 runs (54 to 68 atoms): 41 to 42 s each on 16 vCPUs (AMD EPYC, Intel Xeon).", "RPBE single point on a slab, with a search for lower electronic states, 2 runs (54 to 68 atoms): 28 to 41 s each on 16 vCPUs (AMD EPYC, Intel Xeon).", "rev-vdW-DF2 force constants of an adsorbate by finite differences in the DFT code, 3 runs (68 atoms): 281 to 484 s each on 16 vCPUs (AMD EPYC, Intel Xeon)."]}